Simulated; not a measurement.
{"series": "The residual resistivity of ZrN (rock salt) with defects, about 3 for each 100 of all the crystal's sites", "what_changes": "the defect", "about": "These values are gathered from the members' own records, and the series may have further members that aren't given here. A pair of members is compared in the methods that have both. The methods disagree on it if two put it in opposite orders, each by more than any stated margin, and it's otherwise too close to tell if one is within that margin. Signs are counted likewise. A percentage is null where the mean size is within the margin. Agreement between methods doesn't show that they're right.", "quantities": [{"quantity": "the residual resistivity, in µΩ·cm", "methods_and_checks": ["The Kubo–Greenwood formula on plane-wave DFT in VASP, with our own extrapolation from an added scattering rate η to none, in three random supercells of about 200 sites, with their atoms at rest after relaxations by a learned potential and then PBEsol. The cells' scatter leaves a value unsure by several per cent or more, in all the methods alike, so close members' order is unsure. We didn't calculate whether a crystal would hold so much disorder. We compared about 680 of our results with about 3 defects for each 100 sites, in PBEsol, with the dilute limit by another method and program, which they needn't match exactly. In hosts with ample carriers, about 530 defects with no spin gave a median of 0.99 times that limit, with four fifths between 0.78 and 1.22 times, and all between 0.3 and 2.5. Another 70 weak scatterers, whose limit is under 5 µΩ·cm, gave 0.8 to 2.3 times, and 34 that were run with spin 0.2 to 1.9. In semimetals and other hosts with few carriers, 46 gave 0.1 to 3.3 times. That leaves out the cases that we call unresolved and ten whose guests lay in another place, and no larger amount was compared. The functionals share these errors, so their spread is no bound on them. This method narrowly passed its lab check on crystals. r²SCAN (or PBEsol, for three with moments) was off by a factor of 1.32 on average, where our limit for passing is 1.35, against the measured residual resistivities of 21 crystals with 2 to 26% of vacancies or solutes. It gave 0.6 to 1.3 times the measured value, but 3.5 times for one nitride whose perfect crystal is unstable. It put in the right order all ten pairs that differ only in amount, and whose measured values differ by over 20%. None had interstitials or exchanged atoms, and none was of NiAl, TiN, Ru, Mo, Rh or Ir."], "members": [{"member": "Al on sites of Zr", "r²SCAN": 12.6, "PBEsol": 12.3, "LDA": 12.3}, {"member": "B on sites of N", "r²SCAN": 5.0, "PBEsol": 5.4, "LDA": 5.4}, {"member": "C on sites of N", "r²SCAN": 2.0, "PBEsol": 1.9, "LDA": 1.9}, {"member": "Cl on sites of N", "r²SCAN": 17.6, "PBEsol": 16.7, "LDA": 16.7}, {"member": "Cu on sites of Zr", "r²SCAN": 15.3, "PBEsol": 15.1, "LDA": 15.0}, {"member": "F on sites of N", "r²SCAN": 25.0, "PBEsol": 25.2, "LDA": 25.1}, {"member": "H on sites of N", "r²SCAN": 31.4, "PBEsol": 31.6, "LDA": 31.6}, {"member": "Mo on sites of Zr", "r²SCAN": 27.2, "PBEsol": 25.6, "LDA": 25.5}, {"member": "O on sites of N", "r²SCAN": 8.4, "PBEsol": 8.0, "LDA": 7.9}, {"member": "Ru on sites of Zr", "r²SCAN": 33.1, "PBEsol": 35.4, "LDA": 35.6}, {"member": "S on sites of N", "r²SCAN": 9.4, "PBEsol": 9.1, "LDA": 9.1}, {"member": "Si on sites of Zr", "r²SCAN": 31.7, "PBEsol": 30.1, "LDA": 30.1}, {"member": "Ta on sites of Zr", "note": "Spin–orbit coupling, which these values lack, could matter for so weak a scatterer, as the cells have 5d atoms. We haven't sized it here, but in our other runs it raised some such defects' resistivities in other hosts by half or more.", "r²SCAN": 2.8, "PBEsol": 2.5, "LDA": 2.5}, {"member": "Ti on sites of Zr", "r²SCAN": 1.3, "PBEsol": 1.2, "LDA": 1.3}, {"member": "W on sites of Zr", "r²SCAN": 20.3, "PBEsol": 18.4, "LDA": 18.4}, {"member": "vacancies on sites of N", "r²SCAN": 32.0, "PBEsol": 31.9, "LDA": 32.0}, {"member": "vacancies on sites of Zr", "r²SCAN": 18.0, "PBEsol": 17.7, "LDA": 17.7}], "agreement": {"margin": 2.0, "all methods": {"on_each_member's_sign": {"agree": 15, "disagree": 0, "too_close_to_tell": 2}, "on_each_pair's_order": {"agree": 121, "disagree": 0, "too_close_to_tell": 15}}, "PBEsol against r²SCAN": {"on_each_member's_sign": {"agree": 15, "disagree": 0, "too_close_to_tell": 2}, "on_each_pair's_order": {"agree": 121, "disagree": 0, "too_close_to_tell": 15}, "mean_difference": -0.294, "mean_absolute_difference_as_percent_of_the_mean_size": 3.8, "mean_absolute_difference_in_changes_between_members_as_percent_of_their_mean_size": 7.3}, "LDA against r²SCAN": {"on_each_member's_sign": {"agree": 15, "disagree": 0, "too_close_to_tell": 2}, "on_each_pair's_order": {"agree": 121, "disagree": 0, "too_close_to_tell": 15}, "mean_difference": -0.294, "mean_absolute_difference_as_percent_of_the_mean_size": 3.9, "mean_absolute_difference_in_changes_between_members_as_percent_of_their_mean_size": 7.6}}}]}